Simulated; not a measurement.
{"formula": "Hf2Se3S3", "space_group": "Pm", "property": "relaxed structure and formation energy", "method": {"name": "r²SCAN+rVV10", "program": "dft", "known_error": "On layered crystals in our tests, it missed measured formation enthalpies by 0.08 eV per atom and volumes by 1.9% on average. Its competing phases and elements may have used any of our builds. Put on one zero, their energies agreed within 0.13 meV per atom in nine of ten, but about one magnetic run in fifty ended in another state."}, "notes": ["A learned potential took the relaxation's first steps, and DFT finished it. No distortion of lower symmetry was looked for, except any that an order of spins or orbitals brings, so the crystal may be unstable against one.", "The values with spin–orbit coupling rest on a further run, with no atom moved. All the others leave it out.", "The hull is built from a list of measured and predicted phases of these elements, in the same method. Most of those were relaxed by a learned potential and then loosely by DFT, which in a few left the potential's cell as it was.", "In our tests the cohesive energies of 22 transition metals missed by 0.4 eV per atom on average, and a compound carries its elements' errors in proportion.", "A label such as Hf1 counts that element's sites, in the structure's order.", "The formation energy is relative to hcp Hf, trigonal Se and orthorhombic S₈.", "Our list of phases has no other structure of this formula, so none was compared."], "caution": "Some of these results are doubtful; see the notes after them.", "structure": {"cell": {"a": 5.304, "b": 3.669, "c": 9.308, "beta": 97.9}, "sites": [["Hf", "1a", 0, 0, 0], ["Hf", "1b", 0.425, 0.5, 0.6785], ["Se", "1a", 0.1709, 0, 0.4957], ["Se", "1a", 0.4748, 0, 0.8953], ["Se", "1b", 0.9495, 0.5, 0.7838], ["S", "1a", 0.5958, 0, 0.5216], ["S", "1b", 0.238, 0.5, 0.1625], ["S", "1b", 0.8454, 0.5, 0.1655]], "relaxed_in": "r²SCAN+rVV10", "before_relaxation": {"source": "a calculated one from the Materials Project", "space_group": "Pm", "cell": {"a": 5.386, "b": 3.692, "c": 9.564, "beta": 96.71}, "sites": [["Hf", "1a", 0, 0, 0], ["Hf", "1b", 0.4396, 0.5, 0.6868], ["Se", "1a", 0.1919, 0, 0.5093], ["Se", "1a", 0.4803, 0, 0.8987], ["Se", "1b", 0.9595, 0.5, 0.7886], ["S", "1a", 0.6123, 0, 0.5337], ["S", "1b", 0.2288, 0.5, 0.1582], ["S", "1b", 0.8406, 0.5, 0.161]]}}, "values": {"formation_energy_eV_per_atom": -1.249, "energy_above_hull_meV_per_atom": 63, "cohesive_energy_eV_per_atom": 5.09, "band_gap_eV": 0.8, "gap_is_direct": false, "least_direct_gap_eV": 0.95, "density_g_per_cm3": 6.39, "volume_Å3_per_atom": 22.43, "magnetic_order": "none", "formation_energy_with_spin_orbit_eV_per_atom": -1.245, "band_gap_with_spin_orbit_eV": 0.73, "least_direct_gap_with_spin_orbit_eV": 0.88, "dimensions_of_bonding": 2, "is_polar": true, "nearest_neighbours_Å": {"S–S": 2.09, "Se–S": 2.23, "Hf–S": 2.59, "Hf–Se": 2.71}, "neighbours": {"Hf1": "4 S (2 at 2.59 and 2 at 2.60 Å) and 4 Se (2 at 2.71 and 2 at 2.82 Å)", "Hf2": "2 S at 2.59 Å and 6 Se at 2.71 to 2.83 Å", "Se1": "1 S at 2.23 Å and 2 Hf at 2.73 Å", "Se2 and Se3": "4 Hf at 2.71 to 2.83 Å", "S1": "1 Se at 2.23 Å and 2 Hf at 2.59 Å", "S2 and S3": "1 S at 2.09 Å and 2 Hf at 2.59 to 2.60 Å"}, "shortest_distances_of_other_pairs_Å": {"Hf–Hf": 3.67}, "lowest_mixture_of_other_formulas": [{"formula": "HfSe2S", "space_group": "P2_1/m", "share_of_atoms": 0.5, "formation_energy_eV_per_atom": -1.27, "structure_is_from": "OQMD"}, {"formula": "HfS2", "space_group": "P-3m1", "share_of_atoms": 0.375, "formation_energy_eV_per_atom": -1.806, "structure_is_from": "the Materials Project"}, {"formula": "Se", "share_of_atoms": 0.125}], "energy_above_that_mixture_meV_per_atom": 63}, "notes_on_the_results": {"notes": ["Through its 4 S, Hf1 shares edges with 2 Hf. Through its 2 S, Hf2 shares corners with 2 Hf (Hf–S–Hf 90°). That count leaves out Se.", "The strongest bonds, judged by their lengths, form layers, and the shortest contact between those is Se–S at 3.66 Å.", "No moments survive from a start with parallel spins.", "The band gap is indirect, from Γ to the zone-boundary point k = (0.5, 0, −0.5). The least direct gap lies at the zone-boundary point k = (0, 0, 0.5). Here k is in the reciprocal axes of the conventional cell.", "At its size, the gap in r²SCAN+rVV10 is typically 20 to 40% too narrow, by our tests, and can be under half the real one."]}, "run_times": {"relaxation_and_ground_state": ["The learned potential PET-MAD, first guess at the structure, which DFT may not use (8 atoms): 13 s on 4 vCPUs (Intel Xeon).", "r²SCAN+rVV10 single point, 3 runs (8 atoms): from 11 s (48 k-points, spin-polarised) to 18 s (256 k-points) on 4 vCPUs, summing to 40 s.", "r²SCAN+rVV10 relaxation, 2 runs (8 atoms): 30 s (210 k-points, 4 steps) and 37 s (120 k-points, 7 steps) on 4 vCPUs.", "r²SCAN+rVV10 single point with band energies, 2 runs (8 atoms, 126 k-points): 12 s (bands at 15 k-points) and 37 s (bands at 189 k-points) on 4 vCPUs (Intel Xeon 6975P-C).", "r²SCAN+rVV10+SOC single point with band energies (8 atoms, 72 k-points, bands at 13 k-points): 51 s on 4 vCPUs (Intel Xeon Platinum 8488C).", "Together these used 15 vCPU-minutes."]}}